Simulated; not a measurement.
{"formula": "Zr2Ru3Sb2", "space_group": "R3m", "property": "Mössbauer parameters", "of": {"nucleus": "121Sb"}, "method": {"name": "r²SCAN", "program": "dft", "known_error": "In our tests its isomer shifts missed 16 measured ones by 0.5 mm/s on average, and its quadrupole couplings missed 83 measured ones of various elements, three of them Sb's, by 10% in the median."}, "notes": ["The parameters are for atoms at rest. Velocities are for the γ ray of 37.13 keV. The coupling is eQVzz, for the ground level's tabulated quadrupole moment Q of −543 mb (Stone, IAEA, INDC(NDS)-0833, 2021). A site's number counts its element's sites in the structure's order.", "The isomer shift is against InSb, from the density at the nucleus by a straight line that is fitted to the measured shifts of 16 sites. In our tests that line put InSb itself at +0.47 mm/s, and not at zero. How well it ranks similar crystals hasn't been tested.", "Spin–orbit coupling is left out, which can move the gradients at and beside Sb. In our tests it moved some heavy elements' by next to nothing, and Bi's in Bi₂Se₃ by over half."], "caution": "The crystal's structure or ground state is in some doubt; see the notes after the results.", "structure": {"cell": {"a": 4.504, "c": 21.958}, "sites": [["Zr", "3a", 0, 0, 0], ["Zr", "3a", 0, 0, 0.4922], ["Ru", "3a", 0, 0, 0.1245], ["Ru", "3a", 0, 0, 0.6185], ["Ru", "3a", 0, 0, 0.8729], ["Sb", "3a", 0, 0, 0.2511], ["Sb", "3a", 0, 0, 0.7433]], "relaxed_in": "r²SCAN", "starting_structure": "a calculated one from the Open Quantum Materials Database"}, "values": {"sites": {"Sb1": {"isomer_shift_mm_per_s": 3.23, "quadrupole_coupling_mm_per_s": -2.83, "Vzz_1e21_V_per_m2": 6.45, "asymmetry": 0, "Vzz_axis": "along c (towards a neighbouring Ru)"}, "Sb2": {"isomer_shift_mm_per_s": 2.49, "quadrupole_coupling_mm_per_s": 0.83, "Vzz_1e21_V_per_m2": -1.89, "asymmetry": 0, "Vzz_axis": "along c (towards a neighbouring Ru)"}}, "mean_isomer_shift_mm_per_s": 2.86}, "ground_state": {"method": "r²SCAN", "program": "dft", "energy_above_hull_meV_per_atom": 0, "magnetic_order": "none"}, "notes_on_the_results": {"notes": ["By Löwdin's projections, Sb1's valence shell holds 1.43 s and 3.39 p electrons, of which the p orbital along the axis of Vzz holds 1.11 electrons, and the two across it 1.14 each on average; Sb2's valence shell holds 1.49 s and 3.53 p electrons, of which the p orbital along the axis of Vzz holds 1.18 electrons, and the two across it 1.18 each on average. These counts move charge from anions to cations, so they compare only between sites with like neighbours, and to about 0.03 electron. In our tests an imbalance of under 0.2 electron followed the gradient poorly. In a few test crystals an s electron was worth about −19 mm/s of shift, and a p electron +1.", "The remaining notes are on the crystal's structure and ground state.", "Without spin–orbit coupling, a narrow gap in r²SCAN of a compound of Sb, Te, Hg or Tl can be too wide as well as too narrow."]}, "run_times": {"this_property": ["r²SCAN single point with electric field gradients (7 atoms, 320 k-points): 9 s on 4 vCPUs (AMD EPYC).", "r²SCAN single point (7 atoms, 320 k-points): 12 s on 4 vCPUs (AMD EPYC).", "Together these used 84 vCPU-seconds."]}}